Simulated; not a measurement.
{"formula": "Cu2RhO2(SeO4)", "space_group": "C2/c", "property": "magnetic ground state among collinear orders", "method": {"name": "r²SCAN", "program": "dft", "known_error": "On oxides and halides that come out as metals without a U in our tests, it told rightly whether a magnet has a net moment or is an antiferromagnet in 25 of 44, and gave moments to 32 of 38 that have no magnetic order. Its competing phases and elements may have used any of our builds. Put on one zero, their energies agreed within 0.13 meV per atom in nine of ten, but about one magnetic run in fifty ended in another state."}, "notes": ["The moments are spins alone, and a site's is that within a sphere whose radius is about 0.4 of its atom's shortest bond.", "A label such as O1 counts that element's sites, in the structure's order.", "r²SCAN binds monovalent Cu in oxides too weakly against divalent Cu and the metal, by about 0.1 eV for each Cu atom in our test against measurement. So it makes Cu₂O unstable against CuO and Cu, though the real one is stable.", "Without a U, r²SCAN can turn an insulating oxide or halide with moments into a metal.", "r²SCAN can give a metal moments that are too large, or that the real one lacks, and can choose the wrong order."], "caution": "Some of these results are doubtful; see the notes after them.", "structure": {"cell": {"a": 9.63, "b": 8.905, "c": 5.203, "beta": 96.73}, "sites": [["Cu", "8f", 0.1961, 0.102, 0.2989], ["Rh", "4e", 0, 0.4121, 0.25], ["Se", "4e", 0, 0.7829, 0.25], ["O", "8f", 0.1019, 0.2519, 0.0868], ["O", "8f", 0.1075, 0.422, 0.5996], ["O", "8f", 0.1227, 0.0979, 0.651]], "relaxed_in": "r²SCAN", "starting_structure": "a calculated one from the Alexandria database"}, "values": {"magnetic_order": "ferromagnetic", "kind_of_order_is_decided_in_this_method": false, "net_moment_μB_per_formula_unit": 1.0, "magnetisation_T": 0.11, "site_moments_μB": {"Cu": 0.34, "Rh": 0.06, "O1": 0.05, "O2": 0.03, "O3": 0.04}, "spin_polarisation_at_fermi_level_percent": -100, "list_of_orders": [{"order": "parallel spins", "energy_meV_per_magnetic_atom": 0}, {"order": "spins opposed in none of the Cu–Cu pairs at 3.17 Å, all at 3.45 Å and none at 3.75 Å", "energy_meV_per_magnetic_atom": 4.0}, {"order": "spins opposed in all of the Cu–Cu pairs at 3.17 Å, all at 3.45 Å and none at 3.75 Å", "energy_meV_per_magnetic_atom": 7.2}, {"order": "spins opposed in half of the Cu–Cu pairs at 3.17 Å, half at 3.45 Å and half at 3.75 Å", "energy_meV_per_magnetic_atom": 10.7}]}, "ground_state": {"method": "r²SCAN", "program": "dft", "energy_above_hull_meV_per_atom": 135}, "notes_on_the_results": {"notes": ["By their coarse meshes of k-points, the list's energies can be several meV off.", "The polarisation is averaged over about 0.1 eV, and is negative since it favours the minority spin.", "The magnetic order is undecided, since the lowest states are too close to rank with confidence. One of them has opposed spins and no net moment, and the values are for another.", "This is the lowest state found from ten collinear starts. The list's distances and energies, per Cu, are from rougher runs with fewer k-points, on the structure relaxed from parallel spins. With the full k-points, and relaxed only where that promised a gain, the best other state lies 3.7 meV per Cu higher. The list leaves out further states, from +17.7 up.", "The majority spin has a gap of 0.38 eV, with the Fermi level within 0.05 eV of its upper edge."]}}